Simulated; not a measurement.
{"formula": "BaAgInSe3", "space_group": "P2_1/m", "property": "Bader charges", "method": {"name": "r²SCAN+rVV10, with Bader's analysis of the density", "program": "our DFT code", "known_error": "In our tests on over 100 crystals, our DFT code's and VASP's mean charges of an element differed by 0.01 e in the median, and by about 0.3 e at most, in perchlorates, where our DFT code's match a calculation with all the electrons."}, "notes": ["Sites are numbered by element in the order of the structure's list, and are given only where an element's atoms differ by 0.05 e or more.", "A Bader charge is not an oxidation state: in a salt it's usually smaller, and in an alloy it also counts how the atoms share the space.", "Our own script averages the atoms' charges, and gives any maximum of the density on a bond between two like atoms of a non-metal or metalloid to those atoms.", "The remaining notes are on the crystal's structure and ground state.", "r²SCAN+rVV10 puts Cu's and Ag's filled d levels too high, so such a compound's gap is typically 0.6 to 1.1 eV too narrow, and can close."], "structure": {"cell": {"a": 8.337, "b": 4.254, "c": 9.335, "beta": 105.49}, "sites": [["Ag", "2e", 0.0753, 0.25, 0.086], ["Ba", "2e", 0.2097, 0.25, 0.7594], ["In", "2e", 0.6761, 0.25, 0.6462], ["Se", "2e", 0.1059, 0.25, 0.3762], ["Se", "2e", 0.5517, 0.25, 0.3511], ["Se", "2e", 0.7353, 0.25, 0.951]], "relaxed_in": "r²SCAN+rVV10", "starting_structure": "a calculated one from the Open Quantum Materials Database"}, "values": {"mean_charges_e": {"Ag": 0.19, "Ba": 1.45, "In": 1.25, "Se": -0.96}, "charges_of_unlike_sites_e": {"Se1": -1.02, "Se2": -1.0, "Se3": -0.87}, "mean_basin_volumes_Å3": {"Ag": 18.9, "Ba": 27.1, "In": 17.1, "Se": 32.1}}, "ground_state": {"method": "r²SCAN+rVV10", "program": "our DFT code", "energy_above_hull_meV_per_atom": 53, "magnetic_order": "none"}, "run_times": {"this_property": ["Our DFT code, r²SCAN+rVV10 single point with Bader charges (12 atoms, 120 k-points): 17 s on 16 vCPUs (AMD EPYC)."]}}